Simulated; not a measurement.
{"formula": "BaEr2CuO5", "space_group": "Pnma", "property": "the electronic and static permittivities, Born charges and optical vibrations at Γ", "method": {"name": "the dielectric response, starting from the crystal as relaxed in r²SCAN", "program": "Our DFT code and perhaps", "run_in": "r²SCAN, with PBEsol+U's ε∞", "as_run": ["Our DFT code calculated the vibrations at Γ and the Born charges in r²SCAN, from the forces and the Berry phases with atoms moved, for the relaxed crystal, in its magnetic order and averaged over that order's domains. Perturbation theory here doesn't take that functional with spin, so the electronic permittivity is PBEsol+U's, on the same structure. HSE06 gave no electronic permittivity. One of its runs stopped before its end. So PBEsol stood in, with a U of 7 eV on Cu. In our tests PBEsol+U's value was 8 to 34% above HSE06's in seven magnets, so it doesn't compare well with another crystal's in HSE06."], "by_quantity": ["birefringence: PBEsol+U, on the structure from r²SCAN, of the electrons alone, at long wavelengths; in size", "electronic permittivity: PBEsol+U, on the structure from r²SCAN", "refractive index: PBEsol+U, on the structure from r²SCAN, of the electrons alone, at long wavelengths"], "in_general": "Perturbation theory gives the electronic permittivity and, except in most magnets, the Born charges. Where it can't take the ground state's functional, another stands in. Harmonic vibrations give the ions' part. Against measurements, r²SCAN's electronic permittivity was typically 5% off (HSE06's 2%), at worst 31% high or 66% low, and the top frequency 3%. Across 120 crystals, r²SCAN's static permittivity was typically 4% off below 20, and 21% above. Our DFT code gives the electrons' response and force constants. A repeat uses VASP. Our own scripts take slopes where runs give only forces or Berry phases, impose symmetry and sum rules, find the modes, and apply Gonze and Lee's formulas.", "caveats": ["Our PAW files hold the 4f electrons of Er in the core, as those of a trivalent ion, so its 4f moments and levels are left out unless a method treats that shell by name."]}, "values": {"electronic_permittivity": "5.17 (in PBEsol+U, on the structure from r²SCAN)", "static_permittivity": 17.9, "refractive_index": "2.275 (in PBEsol+U, on the structure from r²SCAN)", "birefringence": "0.173 (in PBEsol+U, on the structure from r²SCAN)", "lowest_optical_vibration_at_Γ_in_cm⁻¹": "65 (in r²SCAN)", "highest_vibration_at_Γ_without_the_longitudinal_shift_in_cm⁻¹": "614 (in r²SCAN)", "highest_vibration_at_Γ_with_the_longitudinal_shift_in_cm⁻¹": 617}, "structure": {"cell": {"a": 12.057, "b": 5.615, "c": 7.076}, "sites": [["Ba", "4c", 0.0953, 0.25, 0.07], ["Er", "4c", 0.2122, 0.25, 0.6158], ["Er", "4c", 0.4258, 0.25, 0.8977], ["Cu", "4c", 0.3392, 0.25, 0.2842], ["O", "4c", 0.399, 0.25, 0.584], ["O", "8d", 0.0677, -0.0055, 0.6632], ["O", "8d", 0.2276, 0.0036, 0.3573]], "relaxed_in": "r²SCAN", "starting_structure": "a measured one from the Crystallography Open Database"}, "notes_on_the_results": {"notes": ["Our DFT code calculated the vibrations at Γ and the Born charges in r²SCAN, from the forces and the Berry phases with atoms moved, for the relaxed crystal, in its magnetic order and averaged over that order's domains. Perturbation theory here doesn't take that functional with spin, so the electronic permittivity is PBEsol+U's, on the same structure. HSE06 gave no electronic permittivity. One of its runs stopped before its end. So PBEsol stood in, with a U of 7 eV on Cu. In our tests PBEsol+U's value was 8 to 34% above HSE06's in seven magnets, so it doesn't compare well with another crystal's in HSE06.", "Electronic permittivity ε∞, with the ions held: 5.39 along a, 5.46 along b and 4.68 along c, with a mean of 5.17. Well below the gap and above the vibrations, the mean gives a refractive index of 2.275, and the birefringence is 0.173.", "Born charges in e, as means over directions, with their range over an element's sites: Ba +2.80, Er +3.66 to +4.06, Cu +1.61, O −2.62 to −2.36.", "Static permittivity, with the ions free and the cell held: 17.1 along a, 18.0 along b and 18.5 along c, with a mean of 17.9. Of the 12.7 that the ions add to the mean, 2.18 comes from the vibration at 272 cm⁻¹ (kinetic energy 79% O and 16% Er), 1.53 from that at 207 cm⁻¹ (42% O, 36% Cu and 21% Er) and 1.19 from that at 299 cm⁻¹ (83% O). The lowest vibration that adds 0.1 or more is at 95 cm⁻¹ (53% Ba and 42% Er), and adds 0.13. The polar vibrations' mean frequency, weighted by what each adds and taken over inverse squares, is 177 cm⁻¹.", "Optical vibrations at Γ, without the longitudinal shift, run from 65 to 614 cm⁻¹, and number 105. The lowest one's kinetic energy is 58% Er, 19% Ba, 14% O and 10% Cu, and the highest one's 100% O. With the field that a long polar wave brings, the highest frequency in any direction is 617 cm⁻¹.", "A comparison in PBEsol, with a U of 7 eV on Cu, on the crystal relaxed again, gave no result. One of its runs stopped before its end."]}, "run_times": {"this_calculation": ["Our DFT code, r²SCAN finite-difference Γ-point phonons with their ground state (72 atoms, 16 k-points, spin-polarised): 5.3 h on 16 vCPUs (AMD EPYC).", "Our DFT code, r²SCAN single point with Berry-phase polarisation, 55 runs (72 atoms, 48 k-points, spin-polarised): 22 to 77 min each on 16 vCPUs, summing to 32 h.", "Our DFT code, HSE06 single point, unfinished (72 atoms, 8 k-points, spin-polarised): 5.0 h on 16 vCPUs (Intel Xeon).", "Our DFT code, PBEsol+U single point, 4 runs (72 atoms, spin-polarised): from 67 s (16 k-points) to 7.0 min (48 k-points) on 16 vCPUs, summing to 13 min.", "Our DFT code, PBEsol+U search for the lowest filling of the orbitals (72 atoms, 4 k-points, spin-polarised, light settings): 2.7 min on 4 vCPUs (Intel Xeon).", "Our DFT code, PBEsol+U single point with band energies, 2 runs (72 atoms, 48 k-points, spin-polarised): 3.3 min (bands at 56 k-points) and 3.7 min (bands at 55 k-points) on 32 vCPUs (AMD EPYC).", "Our DFT code, PBEsol+U single point with band energies, 4 runs (72 atoms, 48 k-points, spin-polarised): from 7.4 min (bands at 23 k-points) to 17 min (bands at 42 k-points) on 16 vCPUs (Intel Xeon), summing to 50 min.", "Our DFT code, PBEsol+U DFPT permittivity and Born charges with their ground state (72 atoms, 16 k-points, 128-point k-mesh for the field's response in a reduced basis, spin-polarised): 22 min on 32 vCPUs (AMD EPYC).", "Our DFT code, PBEsol+U relaxation (72 atoms, 16 k-points, spin-polarised, 8 steps): 9.4 min on 16 vCPUs (AMD EPYC).", "Our DFT code, PBEsol+U DFPT Γ-point phonons, permittivity and Born charges with their ground state, unfinished (72 atoms, 16 k-points, spin-polarised): 8.3 h on 32 vCPUs (Intel Xeon).", "Together these used 985 vCPU-hours."]}}